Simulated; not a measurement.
{"fragment": "SiH3N(CH3)2", "formula": "SiC2H9N", "covered_by": "(Cp)*, 6 in the cell, or 4.0 a nm²", "abbreviations": {"Cp": "cyclopentadienyl, C5H5"}, "face": "CoSi₂(111)", "about": "Part of a network of reactions for the thermal atomic layer deposition of CoSi2 on itself. The slab was cut from the crystal at rev-vdW-DF2's lattice (a = 5.349 Å), and is 10.7 Å thick, with its lowest 50% of atoms held and Si outermost. In rev-vdW-DF2 it had the lowest surface energy of 18 endings of 9 low-index faces that aren't polar, each in its smallest cell, at chemical potentials midway between those of the film's equilibria with its two neighbouring solids. In rev-vdW-DF2's tests of this slab with Cl, CO and an adatom, a finer k-mesh than the energies' moved an energy of adsorption by up to 0.02 eV (1.6%), a wider cell (where the site was the same) by 0.01 eV (1.2%), and more held layers by 0.09 eV (7.5%), where the percentages are of those energies' mean size.", "method": "Plane-wave PAW DFT in our DFT code. rev-vdW-DF2 made the structures and vibrations, from starts that learned potentials proposed, and r²SCAN+rVV10, optB88-vdW and RPBE are single points on those structures. optB88-vdW is close kin to rev-vdW-DF2, so their agreement shows little. RPBE has no dispersion, so it binds large fragments too weakly, to the slab and to each other. A star marks what is adsorbed. Energies are electronic, with no zero-point energy unless they say so. PET-MAD ran with D3 dispersion. The slab is Co48Si96, with its lowest 72 atoms held, in a cell of 1.49 nm² by 30 Å, with a dipole correction. Its k-mesh is 2×2 shifted for structures and 3×3 shifted for energies, which are extrapolated from a Gaussian smearing of 0.2 eV. Each energy had a search for lower electronic states. rev-vdW-DF2's also tested for a magnet, and the other methods have spin only where it found one. In a bond or a structure the slab's atoms are marked (s) and the layer's (l), and z is from the slab's highest atom under the layer alone. Atoms count as bonded within 1.22 times the sum of their covalent radii plus 0.1 Å, and hollows of different stacking aren't told apart. Wavenumbers are with the slab held still, so by the reduced mass the stretch of a bond to one of its atoms is too low, by up to about half where that atom is much the lighter. The layer is held still too, so the stretch of a heavy atom's bond to one of its light atoms can be several times too low. The layer's copies are spectators, and whatever the equation names is added to them. Every structure has that same count, which stay whole on the slab but are arranged anew, and its energy is taken against the layer alone, as its own search arranged it, which needn't be the lowest way. What is added can squeeze the spectators into the rest of a small cell, which can cost more than on a wide face at this coverage. Only a metal atom that is added, bare or in a complex, may bond to spectators, and not if one of its ligands is their like. Any other bond to one counts as another species, and so as another step. Whether such a layer would form, or last at a process's temperature, isn't tested here.", "the_layer_alone_in_rev-vdW-DF2": {"copies_by_their_bonds": {"C to 1 Si": 3, "C to 1 Co; C to 1 Si (×2)": 1, "C to 1 Co; C to 1 Co and 1 Si; C to 1 Si": 1, "C to 1 Co and 1 Si (×4); C to 1 Si": 1}}, "known_errors": ["Against 9 binding energies of H, O and small molecules on Ru, Rh and Ir, derived from measurements, the mean absolute error was 0.33 eV (29% of the mean size) in rev-vdW-DF2, 0.49 (43%) in r²SCAN+rVV10, 0.33 (29%) in optB88-vdW and 0.29 (25%) in RPBE. In rev-vdW-DF2, all of them were too strong. RPBE's error is mostly that of NH₃ and two alkanes, which it binds too weakly or not at all. In rev-vdW-DF2, 7 differences between them of over 0.2 eV (0.61 on average) were 25% off, and 100% had the right sign. So rev-vdW-DF2 missed our pass mark (0.2 eV and 25%, with differences under 50% off and 85% right in sign). Trends between faces are barely tested. No measured case had a halogen, a precursor or a large ligand, or was on Mo or a compound.", "That check is of clean faces. Among spectators only two values were checked, water's binding among O on Ru and CO's barrier to burning among O on Rh (with 0.44 of a layer, against the measured 0.5), and the mean absolute error was 0.18 eV (20% of the mean size) in rev-vdW-DF2, 0.33 (37%) in r²SCAN+rVV10, 0.18 (21%) in optB88-vdW and 0.27 (30%) in RPBE. These are too few for a pass.", "A lower arrangement may exist. A fragment that is no step's reactant has seldom had such a start.", "Of 161 random states and tops on covered faces, a search twice as long from another seed found one lower by over 0.1 eV for 29 (18%), by 1.12 eV at most, and only a higher one for 25. It found one for 1 of the 2 that had none.", "In 14 random cases with no spin in the narrower cells, VASP's r²SCAN+rVV10 gave the saddles' heights over their two ends within 0.008 eV of this program's on average (1.0% of their mean size), and 0.04 eV at worst."], "search": "The learned potential PET-MAD relaxed 56 starts, and then 48 changes to the lowest. The starts brought the free molecule down onto the layer or into a hole in it, or took its poses from the clean face, so a lower form may lie behind a barrier. Some were set aside, as a spectator rose out of contact with the slab (2 starts); two spectators came within bonding distance (1 start). Another learned potential relaxed the lowest again. DFT relaxed 4 of the proposed structures.", "reaction": "SiH3N(CH3)2(g) → SiH3N(CH3)2*", "its_energy_eV": {"covered": {"rev-vdW-DF2": -0.52, "r²SCAN+rVV10": -0.55, "optB88-vdW": -0.69, "RPBE": 0.28, "range": "0.97 eV, 190% of their mean size (0.17 eV without RPBE)", "signs": "differ, but only by RPBE's"}, "clean": {"rev-vdW-DF2": -1.0, "r²SCAN+rVV10": -1.15, "optB88-vdW": -1.03, "RPBE": 0.07}}, "rise_from_the_clean_face_eV": {"rev-vdW-DF2": 0.48, "r²SCAN+rVV10": 0.59, "optB88-vdW": 0.34, "RPBE": 0.21, "range": "0.38 eV, 94% of their mean size (0.25 eV without RPBE)", "signs": "agree"}, "entrance": {"about": "A rough estimate of what it costs to get through the layer. PET-MAD pressed the molecule through the layer onto the slab and lifted it off in several ways, and DFT relaxed only the highest point of the lowest one or two, with the height of its centre held and springs that keep its bonds from stretching far, which can raise it. A point whose layer then moved by over 0.8 Å is passed over, so the easiest way in may be lower. It lay 1.6 Å from the slab. That is no saddle, it includes any rearranging of the layer, and the factor has no entropy. The layer moved by up to 0.4 Å in that relaxation, so a point further in may lie higher.", "above_the_free_molecule_eV": {"rev-vdW-DF2": 0.45, "r²SCAN+rVV10": 0.28, "optB88-vdW": 0.45, "RPBE": 2.03, "range": "1.75 eV, 218% of their mean size (0.17 eV without RPBE)", "signs": "agree"}, "°C": [200, 300, 400], "log10_Boltzmann_factor": {"rev-vdW-DF2": [-4.8, -4.0, -3.4], "r²SCAN+rVV10": [-3.0, -2.5, -2.1], "optB88-vdW": [-4.8, -3.9, -3.4], "RPBE": [-21.7, -17.9, -15.2], "range": [18.7, 15.4, 13.1], "range_without_RPBE": [1.8, 1.5, 1.3]}}, "in_rev-vdW-DF2": {"bonded": "it lies clear of the slab", "bonded_on_the_clean_face": "N to 1 Si", "bonds_to_the_slab_Å": "none, and the nearest contact is 4.43 Å", "own_bonds_Å": {"C1–N5": 1.46, "N5–C6": 1.46, "N5–Si10": 1.74, "Si10–H11": 1.5, "Si10–H12": 1.5, "Si10–H13": 1.49}, "bader_charge_e": 0.01, "bader_charges_e": {"C1": 0.34, "N5": -1.44, "C6": 0.35, "Si10": 2.76}, "work_function_eV": {"the_layer_alone": 4.06, "with_it": 3.97}, "wavenumbers_cm-1": "26 49 59 71 80 95 150 202 239 270 280 363 649 668 693 895 926 949 987 1060 1087 1132 1170 1268 1399 1423 1427 1434 1451 1471 2094 2146 2176 2857 2866 2897 2905 2988 3007", "to_the_nearest_spectators_Å": ["H4–H(l) 2.42", "H2–H(l) 2.48", "Si10–H(l) 2.99"], "structure_Å": "C1 0.00 0.00 4.72; H2 0.94 -0.28 4.21; H3 -0.03 -0.54 5.69; H4 -0.85 -0.37 4.11; N5 -0.09 1.44 4.89; C6 -1.32 1.87 5.53; H7 -2.20 1.52 4.95; H8 -1.43 1.47 6.56; H9 -1.37 2.97 5.58; Si10 1.37 2.36 5.03; H11 2.23 1.99 6.21; H12 2.19 2.14 3.80; H13 0.98 3.80 5.16; H(l) 0.04 -2.44 3.21; H(l) 0.73 -1.03 1.86; H(l) -0.67 2.78 2.89"}, "notes": ["Some of the clean face's values are from a cell of another width.", "SiH3N(CH3)2* is bound differently on the clean face (N to 1 Si), so the two faces' values are of unlike states."], "doubts": ["Some of these results are doubtful; see the notes after them."], "notes_on_the_results": {"doubts": ["In rev-vdW-DF2 1 of 4 starts of SiH3N(CH3)2* didn't stay as they were. The lowest of those became SiH2N(CH3)2* + H*, 0.85 eV above the given state, which may be short-lived."]}, "run_times": ["a search for a fragment's layers with the learned potential PET-MAD (244 atoms): 6,794 s on 16 vCPUs (AMD EPYC).", "anneals by molecular dynamics, and relaxations with a learned potential, and not DFT (204 atoms): 115 s on one shared H100.", "relaxations with a learned potential, and not DFT, 2 runs (204 to 217 atoms): 3 s each on one shared H100.", "rev-vdW-DF2 relaxation of a slab in our DFT code, 8 runs (204 to 217 atoms): 220 to 792 s each on 16 vCPUs (AMD EPYC, Intel Xeon).", "rev-vdW-DF2 single point on a slab in our DFT code, with a search for lower electronic states, 3 runs (204 to 217 atoms): 354 to 369 s each on 32 vCPUs (AMD EPYC).", "a search for a fragment's poses with the learned potential PET-MAD (157 atoms): 1,300 s on 16 vCPUs (Intel Xeon).", "a search for a fragment's poses among spectators with the learned potential PET-MAD (217 atoms): 3,270 s on 16 vCPUs (AMD EPYC).", "r²SCAN+rVV10 single point on a slab in our DFT code, with a search for lower electronic states, 3 runs (204 to 217 atoms): 197 to 281 s each on 32 vCPUs (AMD EPYC, Intel Xeon).", "optB88-vdW single point on a slab in our DFT code, with a search for lower electronic states, 3 runs (204 to 217 atoms): 55 to 95 s each on 32 vCPUs (AMD EPYC, Intel Xeon).", "RPBE single point on a slab in our DFT code, with a search for lower electronic states, 3 runs (204 to 217 atoms): 59 to 192 s each on 32 vCPUs (AMD EPYC, Intel Xeon).", "rev-vdW-DF2 single point on a slab in our DFT code, with a search for lower electronic states (204 atoms): 80 s on 16 vCPUs (AMD EPYC).", "rev-vdW-DF2 force constants of an adsorbate by finite differences in our DFT code, 3 runs (217 atoms): 781 to 1,580 s each on 16 vCPUs (AMD EPYC, Intel Xeon).", "rev-vdW-DF2 relaxation with a molecule's height held in our DFT code, with the learned potential PET-MAD choosing the steps, 2 runs (217 atoms): 223 to 328 s each on 16 vCPUs (AMD EPYC, Intel Xeon)."]}